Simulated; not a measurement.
{"formula": "ScCl", "space_group": "R-3m", "property": "relaxed structure and formation energy", "method": {"name": "r²SCAN+rVV10", "program": "dft", "known_error": "On layered crystals in our tests, it missed measured formation enthalpies by 0.08 eV per atom and volumes by 1.9% on average. Its competing phases and elements may have used one too. Put on one zero, their energies agreed within 0.13 meV per atom in nine of ten, but about one magnetic run in fifty ended in another state."}, "notes": ["The hull is built from a list of measured and predicted phases of these elements, in the same method. Most of those were relaxed by a learned potential and then loosely by DFT, which in a few left the potential's cell as it was.", "In our tests the cohesive energies of 22 transition metals missed by 0.4 eV per atom on average, and a compound carries its elements' errors in proportion.", "The states at the Fermi level are averaged over about 0.1 eV.", "Our list of phases has no other structure of this formula, so none was compared.", "Without a U, r²SCAN+rVV10 can turn an insulating oxide or halide with moments into a metal.", "r²SCAN+rVV10 can give a metal moments that are too large, or that the real one lacks, and can choose the wrong order."], "caution": "Some of these results are doubtful; see the notes after them.", "values": {"formation_energy_eV_per_atom": -1.736, "energy_above_hull_meV_per_atom": 0, "cohesive_energy_eV_per_atom": 4.5, "band_gap_eV": 0.0, "states_at_fermi_level_per_eV_per_atom": 0.6, "unenhanced_sommerfeld_coefficient_mJ_per_K2_per_mol_of_atoms": 1.41, "density_g_per_cm3": 2.91, "volume_Å3_per_atom": 22.91, "magnetic_order": "ferromagnetic", "kind_of_order_is_decided_in_this_method": false, "net_moment_μB_per_formula_unit": 0.85, "dimensions_of_bonding": 2, "is_polar": false, "nearest_neighbours_Å": {"Sc–Cl": 2.58}, "neighbours": {"Sc": "3 Cl at 2.58 Å and 9 Sc (3 at 3.21 and 6 at 3.46 Å)", "Cl": "3 Sc at 2.58 Å"}, "lowest_mixture_of_other_formulas": [{"formula": "Sc2Cl3", "space_group": "C2/m", "share_of_atoms": 0.833, "formation_energy_eV_per_atom": -2.083, "structure_is_by_analogy": true}, {"formula": "Sc", "share_of_atoms": 0.167}], "energy_above_that_mixture_meV_per_atom": 0}, "structure": {"cell": {"a": 3.459, "c": 26.536}, "sites": [["Sc", "6c", 0, 0, 0.214], ["Cl", "6c", 0, 0, 0.3913]], "relaxed_in": "r²SCAN+rVV10", "before_relaxation": {"source": "a calculated one from the Materials Project", "space_group": "R-3m", "cell": {"a": 3.495, "c": 29.736}, "sites": [["Sc", "6c", 0, 0, 0.2092], ["Cl", "6c", 0, 0, 0.4025]]}}, "notes_on_the_results": {"notes": ["DFT reaches this structure both by itself and after a learned potential has taken the relaxation's first steps. No distortion of lower symmetry was looked for, except any that an order of spins or orbitals brings, so the crystal may be unstable against one.", "The strongest bonds, judged by their lengths, form layers, and the shortest contact between those is Cl–Cl at 3.67 Å.", "The formation energy is relative to hcp Sc (ferromagnetic in r²SCAN+rVV10, unlike the real metal; the moments lower it by about 40 meV per atom) and Cl₂ molecules.", "The magnetic order is undecided, since the lowest states are too close to rank with confidence."]}, "run_times": {"relaxation_and_ground_state": ["r²SCAN+rVV10 single point, 16 runs: from 6 s (4 atoms, 242 k-points, spin-polarised, light settings) to 16 s (4 atoms, 512 k-points, spin-polarised, light settings) on 4 vCPUs (AMD EPYC), summing to 2.6 min.", "r²SCAN+rVV10 single point, 5 runs (spin-polarised, light settings): from 7 s (8 atoms, 196 k-points) to 11 s (16 atoms, 128 k-points) on 16 vCPUs (AMD EPYC), summing to 45 s.", "r²SCAN+rVV10 relaxation, 6 runs (spin-polarised): from 11 s (4 atoms, 432 k-points, 7 steps) to 57 s (16 atoms, 784 k-points, 2 steps) on 16 vCPUs (AMD EPYC), summing to 2.9 min.", "r²SCAN+rVV10 relaxation, 2 runs (4 atoms, 169 k-points, spin-polarised): 10 s (2 steps) and 17 s (7 steps) on 4 vCPUs (AMD EPYC).", "r²SCAN+rVV10 single point with band energies, 3 runs (4 atoms, 3,136 k-points, spin-polarised): from 11 s (bands at 48 k-points) to 14 s (bands at 267 k-points) on 16 vCPUs (AMD EPYC), summing to 37 s.", "Together these used 81 vCPU-minutes."]}}